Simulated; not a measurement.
{"formula": "CaMnAs2O7", "space_group": "P2_1/c", "property": "effective masses", "method": {"name": "r²SCAN+U without spin–orbit coupling or phonons, as the bare bands' conductivity masses, averaged over each edge's carriers at 300 K", "program": "The DFT code and BoltzTraP2 26.3.1"}, "notes": ["A carrier's mass is the harmonic mean over directions.", "The distance to the next band is the least at one k-point, among the states within 0.1 eV of the edge.", "The moments are held in their order, which a real crystal may have lost at 300 K. Another order, even of nearly the same energy, can halve or double a heavy mass.", "Values are capped at 50 mₑ. A heavier mass is only rough, and the interpolation's noise can make it far too light.", "These masses can depend strongly on the U, and with the same U two codes differed by a quarter in one of our tests. Real carriers in such a crystal may hop as small polarons, which are left out.", "The remaining notes are on the crystal's structure and ground state.", "In our tests on oxides of divalent Mn or Ni, the gap in r²SCAN with a U was mostly too narrow, by up to 1.8 eV.", "r²SCAN+U can choose the wrong magnetic order, or give one to a crystal that really has none."], "caution": "Some of these results are doubtful; see the notes after them.", "structure": {"cell": {"a": 7.53, "b": 9.101, "c": 9.624, "beta": 112.33}, "sites": [["Ca", "4e", 0.2391, 0.0662, 0.0905], ["Mn", "4e", 0.3042, 0.0591, 0.6865], ["As", "4e", 0.0707, 0.7357, 0.7582], ["As", "4e", 0.4723, 0.7111, 0.0385], ["O", "4e", 0.0473, 0.6235, 0.6151], ["O", "4e", 0.1284, 0.2373, 0.7029], ["O", "4e", 0.1509, 0.5961, 0.2497], ["O", "4e", 0.2434, 0.6513, 0.9192], ["O", "4e", 0.3761, 0.214, 0.551], ["O", "4e", 0.4647, 0.6194, 0.6042], ["O", "4e", 0.4808, 0.0814, 0.33]], "relaxed_in": "r²SCAN+U (U = 1.7 eV on Mn)", "starting_structure": "a calculated one from the Materials Project"}, "values": {"electron_mass_mₑ": 0.48, "electron_masses_by_direction_mₑ": {"at 18° from the normal to the bc plane": 0.46, "at 18° from c": 0.48, "along b": 0.51}, "electron_density_of_states_mass_mₑ": 0.47, "effective_density_of_conduction_states_at_300_K_per_cm3": 8.2e+18, "distance_to_the_next_conduction_band_of_its_spin_eV": 0.78, "hole_mass_mₑ": "over 50", "hole_masses_by_direction_mₑ": {"along b": "over 50", "at 15° from [10−1]": "over 50", "along [101]": "over 50"}, "hole_density_of_states_mass_mₑ": 23, "effective_density_of_valence_states_at_300_K_per_cm3": 2.8e+21, "distance_to_the_next_valence_band_of_its_spin_eV": 0.0}, "ground_state": {"method": "r²SCAN+U", "program": "dft", "energy_above_hull_meV_per_atom": 6, "magnetic_order": "antiferromagnetic"}, "notes_on_the_results": {"notes": ["Holes: 66 mₑ along b, 120 at 15° from [10−1] and 750 along [101], with a harmonic mean of 120. Their density-of-states mass, with all bands and valleys, is 23.0 mₑ. At the edge's own wavevector, the next band of its spin lies 0.01 eV lower. Among the states within 0.1 eV of the edge, that vertical distance falls to zero.", "The magnetic cell is twice as large as the crystal's primitive cell. That folds the bands, so the next band can be the same one, brought from another wavevector.", "The interpolation failed our checks on a uniform k-mesh of 48 points, so these masses are from one of 120, with any finer points near the band edges.", "The remaining notes are on the crystal's structure and ground state.", "In rougher runs, whose k-points may differ, another magnetic order lies only 1.8 meV per Mn above the one that is given, and has a gap in r²SCAN+U that is about 0.3 eV narrower."], "on_the_method": {"known_error": "We have no test on magnets or on bands as narrow as its holes', whose masses depend strongly on the functional and the U, and whose real carriers often hop as small polarons."}}, "run_times": {"this_property": ["r²SCAN+U single point with band energies, 21 runs (88 atoms, 36 k-points, spin-polarised): from 92 s (bands at 1 k-point) to 13 min (bands at 160 k-points) on 16 vCPUs (AMD EPYC), summing to 2.5 h.", "BoltzTraP2, band interpolation and Boltzmann transport, 2 runs (88 atoms, 12 bands): 9 s (237 irreducible k-points) and 25 s (796 irreducible k-points) on 4 vCPUs (AMD EPYC).", "Together these used 41 vCPU-hours."]}}